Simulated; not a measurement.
{"formula": "KWF5", "space_group": "C2/c", "property": "orbital make-up of the electronic states", "method": {"name": "r²SCAN+U (U = 3 eV on W), with Löwdin's projections of the states", "program": "our DFT code", "known_error": "In our tests on eleven compounds of Cr to Ni, VASP's U, which acts on other orbitals than our DFT code's, gave the d states 1 to 9 points more of the valence edge, in one made the lowest empty state another band's, and moved the d states' centre up by up to 0.4 eV and the anion's p down by up to 0.6 in the five where those were compared, while another choice of orbitals often changes a share by 10 to 60% of itself."}, "notes": ["Our DFT code projects the states on free atoms' orbitals, made orthogonal by Löwdin's method, and our own script averages over energy, so counts and shares are approximate.", "A shell's centre is the mean energy of the middle 80% of its filled states, over all its element's atoms, and its marks are the means around their 10% and 90% points. Its count includes its share of the bonds, so a formally empty shell has one too.", "What a shell has below the lowest energy that is counted, as in the 2s bands of N, O and F, is left out, so its count can be short.", "Energies are from the valence-band top, and states are counted down to −12 eV, or −17 for K 3p. A shell may have gaps between its marks, so its centre is a mean and needn't be a level. Weight in a distant band can pull a mark far out, and the centre too.", "The U lowers the filled states of the shell that it acts on and raises the empty ones, so these figures depend on its size.", "The shares of the highest filled and the lowest empty state are means over any states that are degenerate with them. Those within 0.3 eV can differ, since a flatter band nearby can outweigh that state.", "The rest of the states lies in shells that aren't named, such as most elements' outer s, or in no orbital, as between the atoms. Most metals' empty p shells aren't projected on, so their neighbours' counts and shares take in part of that weight.", "These states are calculated without spin–orbit coupling, which would split W 5d.", "The remaining notes are on the crystal's structure and ground state.", "The gap in r²SCAN+U may be too narrow, but a U on Mo or W can also open a gap in a crystal that is really a metal.", "The magnetic orders were compared without spin–orbit coupling, which is strong on W, and can change which is lowest.", "r²SCAN+U can choose the wrong magnetic order, or give one to a crystal that really has none."], "caution": "The crystal's structure or ground state is in some doubt; see the notes after the results.", "structure": {"cell": {"a": 9.971, "b": 7.339, "c": 8.012, "beta": 115.18}, "sites": [["K", "4e", 0, 0.4647, 0.25], ["W", "4a", 0, 0, 0], ["F", "4e", 0, 0.0759, 0.25], ["F", "8f", 0.0108, 0.262, 0.9692], ["F", "8f", 0.2136, 0.0145, 0.6152]], "relaxed_in": "r²SCAN+U (U = 3 eV on W)", "starting_structure": "a calculated one from the Alexandria database"}, "values": {"filled_shells": {"K 3p": {"electrons_per_atom": 6.0, "centre_eV": -12.0, "lower_mark_eV": -12.1, "upper_mark_eV": -12.0}, "W 5d": {"electrons_per_atom": 3.3, "centre_eV": -3.87, "lower_mark_eV": -6.8, "upper_mark_eV": 0.0}, "F 2p": {"electrons_per_atom": 5.6, "centre_eV": -4.83, "lower_mark_eV": -6.6, "upper_mark_eV": -3.7}}, "shares_within_0.3_eV_of_the_valence_band_top_percent": {"W 5d": 63, "F 2p": 34, "the rest": 2}, "shares_within_0.3_eV_of_the_conduction_band_bottom_percent": {"W 5d": 74, "F 2p": 21, "the rest": 4}, "shares_of_the_highest_filled_state_percent": {"W 5d": 62, "F 2p": 36, "the rest": 3}, "shares_of_the_lowest_empty_state_percent": {"W 5d": 74, "F 2p": 21, "the rest": 6}}, "ground_state": {"method": "r²SCAN+U", "program": "our DFT code", "energy_above_hull_meV_per_atom": 16, "magnetic_order": "antiferromagnetic"}, "notes_on_the_results": {"notes": ["The highest energy at which K 3p holds most of the states is −11.96 eV, and the next band begins 3.75 eV above that.", "The remaining notes are on the crystal's structure and ground state.", "The lowest calculated mixture of competing phases rests on the fitted energy of W, with which that metal's compounds are usually off by 0.1 eV for each of its atoms, and seldom by over 0.3. Alloys and other metal-rich compounds of W are left out in r²SCAN+U, and one of them might lower the mixture.", "The electrons with a U may settle in several states, and this is the lowest that a search found in this cell."]}, "run_times": {"this_property": ["Our DFT code, r²SCAN+U single point with density of states (14 atoms, 100 k-points, 800-point k-mesh for the density of states, spin-polarised): 2.6 min on 16 vCPUs (Intel Xeon)."]}}